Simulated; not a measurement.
{"formula": "LaCuIn5", "space_group": "P4/mmm", "property": "electric field gradients and quadrupole couplings", "method": {"name": "r²SCAN", "program": "dft", "known_error": "In our tests on 74 crystals, 83 quadrupole couplings of various elements lay typically 10% from the measured ones, and within 25% four times in five, though small ones can be far off."}, "notes": ["The gradients are for atoms at rest. Vzz is the tensor's principal value of largest size. A coupling is the size of eQVzz/h, for the isotope's tabulated quadrupole moment Q (Stone, IAEA, INDC(NDS)-0833, 2021). A site's number counts its element's sites in the structure's order.", "Spin–orbit coupling is left out, which can move the gradients at and beside In. In our tests it moved some heavy elements' by next to nothing, and Bi's in Bi₂Se₃ by over half.", "At La, In1 and In2, a coarser mesh of k-points may change the gradient by up to a quarter, or by 0.04 × 10²¹ V/m² where it is small."], "caution": "Some of these results are doubtful; see the notes after them.", "structure": {"cell": {"a": 4.759, "c": 7.576}, "sites": [["La", "1a", 0, 0, 0], ["Cu", "1b", 0, 0, 0.5], ["In", "1c", 0.5, 0.5, 0], ["In", "4i", 0, 0.5, 0.306]], "relaxed_in": "r²SCAN", "starting_structure": "a calculated one from the Alexandria database"}, "values": {"sites": {"La": {"Vzz_1e21_V_per_m2": 1.12, "asymmetry": 0.0, "isotope": "139La", "quadrupole_coupling_size_MHz": 5.59, "highest_NQR_line_MHz": 1.2}, "Cu": {"Vzz_1e21_V_per_m2": -0.55, "asymmetry": 0.0, "Vzz_axis": "along c", "isotope": "63Cu", "quadrupole_coupling_size_MHz": 2.93, "highest_NQR_line_MHz": 1.47}, "In1": {"Vzz_1e21_V_per_m2": 10.2, "asymmetry": 0.0, "isotope": "115In", "quadrupole_coupling_size_MHz": 191, "highest_NQR_line_MHz": 31.8}, "In2": {"Vzz_1e21_V_per_m2": 15.2, "asymmetry": 0.12, "isotope": "115In", "quadrupole_coupling_size_MHz": 284, "highest_NQR_line_MHz": 47.3}}}, "ground_state": {"method": "r²SCAN", "program": "dft", "energy_above_hull_meV_per_atom": 25, "magnetic_order": "none"}, "notes_on_the_results": {"notes": ["At Cu, a coarser mesh of k-points changes the gradient by 17%.", "By Löwdin's projections, Cu's d orbitals hold 9.73 electrons, and dxy + dx²−y² − (dxz + dyz)/2 − dz² is −0.01, with z along the axis of Vzz. These counts move charge from anions to cations, so they compare only between sites with like neighbours, and to about 0.03 electron. A positive imbalance makes Vzz more positive, but uneven p orbitals, which aren't counted, often outweigh it."]}, "run_times": {"this_property": ["r²SCAN single point with electric field gradients (7 atoms, 2,268 k-points): 14 s on 16 vCPUs (AMD EPYC).", "r²SCAN single point with electric field gradients (7 atoms, 1,210 k-points): 23 s on 4 vCPUs (AMD EPYC).", "r²SCAN single point (7 atoms, 512 k-points): 20 s on 4 vCPUs (AMD EPYC).", "Together these used 6.6 vCPU-minutes."]}}